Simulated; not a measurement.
{"fragment": "I", "formula": "I", "covered_by": "I*, 7 in the cell, or 6.0 a nm²", "face": "CoSi(100)", "about": "Part of a network of reactions for the thermal atomic layer deposition of CoSi on itself. The slab was cut from the crystal at rev-vdW-DF2's lattice (a = 4.419 Å), and is 7.5 Å thick, with its lowest 50% of atoms held and Co and Si outermost. In rev-vdW-DF2 it had the lowest surface energy, by only 1 to 3%, of 29 endings of 6 low-index faces that aren't polar, each in its smallest cell, at chemical potentials midway between those of the film's equilibria with its two neighbouring solids. In rev-vdW-DF2's tests of this slab with Cl, CO and an adatom, a finer k-mesh than the energies' moved an energy of adsorption by up to 0.008 eV (0.5%), a wider cell (where the site was the same) by 0.005 eV (0.3%), and more held layers by 0.01 eV (0.7%), where the percentages are of those energies' mean size. The clean slab has no moment in rev-vdW-DF2, but r²SCAN+rVV10 has a magnetic state that is 20 meV an atom lower, which isn't used.", "method": "Plane-wave PAW DFT in our DFT code. rev-vdW-DF2 made the structures and vibrations, from starts that learned potentials proposed, and r²SCAN+rVV10, optB88-vdW and RPBE are single points on those structures. optB88-vdW is close kin to rev-vdW-DF2, so their agreement shows little. RPBE has no dispersion, so it binds large fragments too weakly, to the slab and to each other. A star marks what is adsorbed. Energies are electronic, with no zero-point energy unless they say so. PET-MAD ran with D3 dispersion. The slab is Co48Si48, with its lowest 48 atoms held, in a cell of 1.17 nm² by 22.5 Å, with a dipole correction. Its k-mesh is 2×2 shifted for structures and 3×3 for energies, which are extrapolated from a Gaussian smearing of 0.2 eV. Each energy had a search for lower electronic states. rev-vdW-DF2's also tested for a magnet, and the other methods have spin only where it found one. In a bond or a structure the slab's atoms are marked (s) and the layer's (l), and z is from the slab's highest atom under the layer alone. Atoms count as bonded within 1.22 times the sum of their covalent radii plus 0.1 Å, and hollows of different stacking aren't told apart. Wavenumbers are with the slab held still, so by the reduced mass the stretch of a bond to one of its atoms is too low, by up to about half where that atom is much the lighter. The layer is held still too, so the stretch of a heavy atom's bond to one of its light atoms can be several times too low. The layer's copies are spectators, and whatever the equation names is added to them. Every structure has that same count, which stay whole on the slab but are arranged anew, and its energy is taken against the layer alone, as its own search arranged it, which needn't be the lowest way. What is added can squeeze the spectators into the rest of a small cell, which can cost more than on a wide face at this coverage. Only a metal atom that is added, bare or in a complex, may bond to spectators, and not if one of its ligands is their like. Any other bond to one counts as another species, and so as another step. Whether such a layer would form, or last at a process's temperature, isn't tested here.", "the_layer_alone_in_rev-vdW-DF2": {"copies_by_their_bonds": {"I to 1 Co and 1 Si": 4, "I to 1 Co": 2, "I to 2 Co and 2 Si": 1}}, "known_errors": ["Against 9 binding energies of H, O and small molecules on Ru, Rh and Ir, derived from measurements, the mean absolute error was 0.33 eV (29% of the mean size) in rev-vdW-DF2, 0.49 (43%) in r²SCAN+rVV10, 0.33 (29%) in optB88-vdW and 0.29 (25%) in RPBE. In rev-vdW-DF2, all of them were too strong. RPBE's error is mostly that of NH₃ and two alkanes, which it binds too weakly or not at all. In rev-vdW-DF2, 7 differences between them of over 0.2 eV (0.61 on average) were 25% off, and 100% had the right sign. So rev-vdW-DF2 missed our pass mark (0.2 eV and 25%, with differences under 50% off and 85% right in sign). Trends between faces are barely tested. No measured case had a halogen, a precursor or a large ligand, or was on Mo or a compound.", "That check is of clean faces. Among spectators only two values were checked, water's binding among O on Ru and CO's barrier to burning among O on Rh (with 0.44 of a layer, against the measured 0.5), and the mean absolute error was 0.18 eV (20% of the mean size) in rev-vdW-DF2, 0.33 (37%) in r²SCAN+rVV10, 0.18 (21%) in optB88-vdW and 0.27 (30%) in RPBE. These are too few for a pass.", "A lower arrangement may exist. A fragment that is no step's reactant has seldom had such a start.", "Of 161 random states and tops on covered faces, a search twice as long from another seed found one lower by over 0.1 eV for 29 (18%), by 1.12 eV at most, and only a higher one for 25. It found one for 1 of the 2 that had none.", "In 14 random cases with no spin in the narrower cells, VASP's r²SCAN+rVV10 gave the saddles' heights over their two ends within 0.008 eV of this program's on average (1.0% of their mean size), and 0.04 eV at worst."], "search": "The learned potential PET-MAD relaxed 68 starts, and then 32 changes to the lowest. Some were set aside, as it bonded to a spectator (12 starts); two spectators came within bonding distance (3 starts). Another learned potential relaxed the lowest again. DFT relaxed 5 of the proposed structures.", "reaction": "I(g) → I*", "its_energy_eV": {"covered": {"rev-vdW-DF2": -1.41, "r²SCAN+rVV10": -1.35, "optB88-vdW": -1.39, "RPBE": -0.52, "range": "0.89 eV, 76% of their mean size (0.06 eV without RPBE)", "signs": "agree"}, "clean": {"rev-vdW-DF2": -2.7, "r²SCAN+rVV10": -2.79, "optB88-vdW": -2.69, "RPBE": -2.19}}, "rise_from_the_clean_face_eV": {"rev-vdW-DF2": 1.3, "r²SCAN+rVV10": 1.44, "optB88-vdW": 1.3, "RPBE": 1.67, "range": "0.37 eV, 26% of their mean size (0.14 eV without RPBE)", "signs": "agree"}, "in_rev-vdW-DF2": {"bonded": "I to 1 Si", "bonded_on_the_clean_face": "I to 1 Co and 1 Si", "bonds_to_the_slab_Å": {"I1–Si(s)": [2.7]}, "bader_charge_e": -0.3, "work_function_eV": {"the_layer_alone": 5.14, "with_it": 5.13}, "wavenumbers_cm-1": "59 78 84", "to_the_nearest_spectators_Å": ["I1–I(l) 3.44", "I1–I(l) 3.61", "I1–I(l) 3.70"], "structure_Å": "I1 0.00 0.00 2.58; Si(s) 0.77 0.59 0.06; I(l) -0.73 -3.34 2.22; I(l) -0.80 3.51 2.21; I(l) 3.03 1.93 1.70"}, "run_times": ["a search for a fragment's layers with the learned potential PET-MAD (108 atoms): 1,968 s on 16 vCPUs (AMD EPYC).", "anneals by molecular dynamics, and relaxations with a learned potential, and not DFT, 2 runs (103 to 104 atoms): 116 to 140 s each on one shared H100.", "relaxations with a learned potential, and not DFT, 3 runs (103 to 104 atoms): 2 s each on one shared H100.", "rev-vdW-DF2 relaxation of a slab in our DFT code, 14 runs (103 to 104 atoms): 68 to 355 s each on 16 vCPUs (AMD EPYC, Intel Xeon).", "rev-vdW-DF2 single point on a slab in our DFT code, with a search for lower electronic states, 5 runs (103 to 104 atoms): 32 to 1,036 s each on 16 vCPUs (AMD EPYC, Intel Xeon).", "a search for a fragment's poses with the learned potential PET-MAD (97 atoms): 47 s on 16 vCPUs (AMD EPYC).", "a search for a fragment's poses among spectators with the learned potential PET-MAD (104 atoms): 380 s on 16 vCPUs (Intel Xeon).", "r²SCAN+rVV10 single point on a slab in our DFT code, with a search for lower electronic states, 2 runs (103 to 104 atoms): 244 to 644 s each on 16 vCPUs (AMD EPYC, Intel Xeon).", "optB88-vdW single point on a slab in our DFT code, with a search for lower electronic states, 2 runs (103 to 104 atoms): 71 to 91 s each on 16 vCPUs (AMD EPYC, Intel Xeon).", "RPBE single point on a slab in our DFT code, with a search for lower electronic states, 2 runs (103 to 104 atoms): 46 to 54 s each on 16 vCPUs (AMD EPYC).", "rev-vdW-DF2 force constants of an adsorbate by finite differences in our DFT code (104 atoms): 171 s on 16 vCPUs (Intel Xeon)."]}